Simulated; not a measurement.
{"formula": "Sc3Mg", "space_group": "P6_3/mmc", "property": "magnetic ground state among collinear orders", "method": {"name": "r²SCAN", "program": "dft", "known_error": "On metals with no moment on V to Ni or in an f shell in our tests, it told rightly whether a magnet has a net moment or is an antiferromagnet in 4 of 7, gave moments to 7 of 18 that have no magnetic order, and made weak magnets' moments several times too large. Its competing phases and elements may have used any of our builds. Put on one zero, their energies agreed within 0.13 meV per atom in nine of ten, but about one magnetic run in fifty ended in another state."}, "notes": ["The moments are spins alone, and a site's is that within a sphere whose radius is about 0.4 of its atom's shortest bond.", "The polarisation is averaged over about 0.1 eV.", "r²SCAN can give a metal moments that are too large, or that the real one lacks, and can choose the wrong order."], "caution": "Some of these results are doubtful; see the notes after them.", "values": {"magnetic_order": "ferromagnetic", "kind_of_order_is_decided_in_this_method": false, "net_moment_μB_per_formula_unit": 1.77, "magnetisation_T": 0.21, "site_moments_μB": {"Sc": 0.39, "Mg": 0.04}, "spin_polarisation_at_fermi_level_percent": 23, "list_of_orders": [{"order": "parallel spins", "energy_meV_per_magnetic_atom": 0}, {"order": "spins opposed in 4/9 of the Sc–Sc pairs at 3.26 Å and 1/3 at 4.59 Å", "energy_meV_per_magnetic_atom": 2.6}, {"order": "spins opposed in 1/3 of the Sc–Sc pairs at 3.26 Å and half at 4.59 Å", "energy_meV_per_magnetic_atom": 2.8}, {"order": "spins opposed in none of the Sc–Sc pairs at 3.26 Å and half at 4.59 Å (0.3 μB on only 2/3 of the Sc)", "energy_meV_per_magnetic_atom": 4.8}]}, "structure": {"cell": {"a": 6.49, "c": 5.324}, "sites": [["Sc", "6h", 0.8325, 0.665, 0.25], ["Mg", "2c", "1/3", "2/3", 0.25]], "relaxed_in": "r²SCAN", "starting_structure": "a calculated one from the Alexandria database"}, "ground_state": {"method": "r²SCAN", "program": "dft", "energy_above_hull_meV_per_atom": 34}, "notes_on_the_results": {"notes": ["By their coarse meshes of k-points, the list's energies can be several meV off.", "Another structure of this formula, one from Alexandria in space group P4/mmm, lies 11 meV per atom below the crystal.", "The magnetic order is undecided, since the lowest states are too close to rank with confidence. One of them has opposed spins and no net moment, and the values are for another.", "No state is clearly lower than this one, of those found from 12 collinear starts. The list's distances and energies, per Sc, are from rougher runs with fewer k-points, on the structure relaxed from parallel spins. With the two compared states relaxed and with the full k-points, the best other state lies 1.9 meV per Sc higher. The list leaves out the state without moments, which lies at +30. One rougher run, whose opposed spins are slight within the atomic spheres, ended 3.7 meV per Sc above parallel spins, and isn't counted among the other states."]}}